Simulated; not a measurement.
{"formula": "C10H10Fe2O6Se2Sn", "space_group": "P-1", "property": "Bader charges", "method": {"name": "r²SCAN+rVV10, with Bader's analysis of the density", "program": "our DFT code", "known_error": "In our tests on over 100 crystals, our DFT code's and VASP's mean charges of an element differed by 0.01 e in the median, and by about 0.3 e at most, in perchlorates, where our DFT code's match a calculation with all the electrons."}, "notes": ["Sites are numbered by element in the order of the structure's list, and are given only where an element's atoms differ by 0.05 e or more.", "A Bader charge is not an oxidation state: in a salt it's usually smaller, and in an alloy it also counts how the atoms share the space.", "Our own script averages the atoms' charges, and gives any maximum of the density on a bond between two like atoms of a non-metal or metalloid to those atoms.", "The values leave out spin–orbit coupling.", "The remaining notes are on the crystal's structure and ground state.", "In a crystal of molecules, the gap in r²SCAN+rVV10 was typically 35 to 45% narrower than by G₀W₀ in our tests."], "values": {"mean_charges_e": {"Fe": 0.72, "Sn": 1.62, "H": 0.05, "C": 0.38, "O": -1.2, "Se": -0.07}, "charges_of_unlike_sites_e": {"C1": 0.99, "C2": 0.99, "C3": 0.98, "C4": -0.45, "C5": -0.58, "C6": 0.97, "C7": 0.99, "C8": -0.59, "C9": -0.45, "C10": 0.96}, "mean_basin_volumes_Å3": {"Fe": 10.0, "Sn": 19.1, "H": 6.9, "C": 11.5, "O": 19.9, "Se": 26.8}}, "structure": {"cell": {"a": 8.969, "b": 9.793, "c": 10.21, "alpha": 64.36, "beta": 85.19, "gamma": 88.19}, "sites": [["Fe", "2i", 0.0601, 0.1566, 0.1377], ["Fe", "2i", 0.3273, 0.2582, 0.0979], ["Sn", "2i", 0.3248, 0.7684, 0.4167], ["H", "2i", 0.0454, 0.6529, 0.4671], ["H", "2i", 0.159, 0.5216, 0.5995], ["H", "2i", 0.1699, 0.5349, 0.4196], ["H", "2i", 0.1505, 0.9105, 0.5492], ["H", "2i", 0.3359, 0.9732, 0.5303], ["H", "2i", 0.3377, 0.7805, 0.1458], ["H", "2i", 0.3804, 0.2127, 0.5537], ["H", "2i", 0.4246, 0.4045, 0.5023], ["H", "2i", 0.485, 0.8917, 0.1548], ["H", "2i", 0.4722, 0.3236, 0.3791], ["C", "2i", 0.0063, 0.2248, 0.9579], ["C", "2i", 0.0423, 0.6972, 0.8409], ["C", "2i", 0.0627, -0.0017, 0.7679], ["C", "2i", 0.1545, 0.5985, 0.4848], ["C", "2i", 0.2501, 0.949, 0.4733], ["C", "2i", 0.3026, 0.4305, 0.1119], ["C", "2i", 0.3582, 0.3526, 0.9068], ["C", "2i", 0.366, 0.8643, 0.1836], ["C", "2i", 0.4628, 0.3019, 0.4935], ["C", "2i", 0.4893, 0.791, 0.8512], ["O", "2i", 0.0296, 0.7263, 0.1589], ["O", "2i", 0.1079, 0.6003, 0.8284], ["O", "2i", 0.1419, 0.0992, 0.7038], ["O", "2i", 0.2877, 0.544, 0.1193], ["O", "2i", 0.3701, 0.8257, 0.816], ["O", "2i", 0.3801, 0.4127, 0.7823], ["Se", "2i", 0.192, 0.1501, 0.3322], ["Se", "2i", 0.2665, 0.0479, 0.0537]], "relaxed_in": "r²SCAN+rVV10", "starting_structure": "a measured one from the Crystallography Open Database"}, "ground_state": {"method": "r²SCAN+rVV10", "program": "our DFT code", "energy_above_hull_meV_per_atom": 330, "magnetic_order": "none"}, "run_times": {"this_property": ["Our DFT code, r²SCAN+rVV10 single point with Bader charges (62 atoms, 60 k-points): 87 s on 16 vCPUs (Intel Xeon)."]}}